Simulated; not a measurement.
{"formula": "Sr3CaMn2O5S2", "space_group": "I-4m2", "property": "magnetic ordering temperature, exchange couplings and magnons", "method": {"name": "r²SCAN fit to collinear orders' energies, with a classical Monte Carlo", "program": "The DFT code and UppASD 6.0.2", "known_error": "On insulators in our tests, it came within a quarter of the measured ordering temperature for 8 of 17, and was mostly too high."}, "notes": ["The couplings are from the energies of collinear orders, with the relaxed crystal held. 14 runs were made, in cells of up to 26 atoms. The k-meshes have 36 to 49 points.", "The Curie–Weiss temperature is much rougher than an ordering temperature, and can have the wrong sign where couplings compete.", "A coupling's neighbours are the number of such pairs that an atom of its first site has, on average.", "With the same couplings, quantum spins S would have mean-field and Curie–Weiss temperatures (S + 1)/S times as large as these classical ones.", "For Cr, Mn, Fe and Ni, r²SCAN's couplings are about 1.2 to 2.2 times too strong (judging by Alaei et al., arXiv:2504.15764). Classical spins order too low, which partly hides that in the temperature.", "The remaining notes are on the crystal's structure and ground state.", "r²SCAN can choose the wrong magnetic order, or give one to a crystal that really has none."], "caution": "Some of these results are doubtful; see the notes after them.", "values": {"neel_temperature_K": 83, "mean_field_temperature_K": 353, "curie_weiss_temperature_K": -153, "model_keeps_the_order": true, "magnon_bandwidth_meV": 49, "fastest_magnon_speed_km_per_s": 8.5, "mean_spins_with_what_they_induce_μB": {"Mn": 4.0}, "chief_couplings": [{"pair": "Mn–Mn", "distance_Å": 3.94, "neighbours": 1, "spins": "opposed", "J_meV": -65.4}, {"pair": "Mn–Mn", "distance_Å": 5.5, "neighbours": 4, "spins": "parallel", "J_meV": 6.5}]}, "structure": {"cell": {"a": 3.836, "c": 29.245}, "sites": [["Sr", "2a", 0, 0, 0], ["Sr", "4e", 0, 0, 0.1315], ["Ca", "2c", 0, 0.5, 0.25], ["Mn", "4e", 0, 0, 0.4326], ["O", "2b", 0, 0, 0.5], ["O", "4f", 0, 0.5, 0.0751], ["O", "4f", 0, 0.5, 0.575], ["S", "4e", 0, 0, 0.3148]], "relaxed_in": "r²SCAN", "starting_structure": "a calculated one from the Alexandria database"}, "ground_state": {"method": "r²SCAN", "program": "dft", "energy_above_hull_meV_per_atom": 92, "magnetic_order": "antiferromagnetic"}, "notes_on_the_results": {"notes": ["They are fitted to E = −Σ J e·e over pairs of unit vectors, so a positive J favours parallel spins. There are 7 couplings, out to 11.0 Å, which take in those of longer bonds. Of the couplings, 5 are too small to tell from none, and taken as none. The fit has no separate term for 2 bonds within that reach, the shortest at 7.67 Å, so their couplings are either missing or taken in by others. The fit misses the energies by 3.1 meV per spin, where those energies span 93 meV per spin. So large a misfit could hide weak couplings that matter, so the results are rough.", "All of one atom's couplings add up to: Mn +91.3 meV. In such a sum each counts as positive where it favours this order. In the model, parallel spins lie 65 meV per spin above this order, with the structure held.", "In the model this order is stable against every small turn, so no spiral, canting or other order lies lower.", "In one direction its order has next to no stiffness, since its layers or chains are hardly coupled or since couplings cancel, and a lone layer or chain of such spins never quite orders. So the Monte Carlo's figure is only an estimate: the temperature at which the order spreads across the finite sample that was simulated, or across one of its layers. Whether and where the real crystal orders would depend on its anisotropy and on quantum fluctuations, which are left out.", "The magnons are from linear spin-wave theory without anisotropy. The long waves' speed in the slowest direction couldn't be settled.", "The remaining notes are on the crystal's structure and ground state.", "Against the structure on which the magnetic orders were first compared, the lowest one's relaxation strains the crystal by up to 2.5%.", "Without a U, the gap in r²SCAN of a compound with moments on an open d shell can be several times too narrow."]}, "run_times": {"this_property": ["r²SCAN single point, 8 runs (spin-polarised): from 15 s (13 atoms, 49 k-points) to 43 s (26 atoms, 36 k-points) on 4 vCPUs (AMD EPYC), summing to 4.0 min.", "r²SCAN single point, 6 runs (26 atoms, 36 k-points, spin-polarised): 15 to 20 s each on 16 vCPUs (AMD EPYC), summing to 1.8 min.", "UppASD, classical Heisenberg Monte Carlo temperature scan with the model's ground state and spin waves (4 spins and 10 couplings per cell, supercells of some thousands of spins): 38 s on 16 vCPUs (AMD EPYC).", "Together these used 55 vCPU-minutes."]}}